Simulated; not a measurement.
{"formula": "C6H19N4O7P", "space_group": "P2_1", "property": "orbital make-up of the electronic states", "method": {"name": "r²SCAN+rVV10, with Löwdin's projections of the states", "program": "our DFT code", "known_error": "In our tests on 61 crystals, our DFT code and VASP agreed within 0.05 eV on a centre and 1 point on a share nine times in ten, but another choice of orbitals often changes a share by 10 to 60% of itself, and typically moves a centre by 0.1 eV, or by 0.3 for an early metal's d and 0.7 for a metal's p."}, "notes": ["Our DFT code projects the states on free atoms' orbitals, made orthogonal by Löwdin's method, and our own script averages over energy, so counts and shares are approximate.", "A shell's centre is the mean energy of the middle 80% of its filled states, over all its element's atoms, and its marks are the means around their 10% and 90% points. Its count includes its share of the bonds, so a formally empty shell has one too.", "What a shell has below the lowest energy that is counted, as in the 2s bands of N, O and F, is left out, so its count can be short.", "Energies are from the valence-band top, and states are counted down to −12 eV. A shell may have gaps between its marks, so its centre is a mean and needn't be a level. Weight in a distant band can pull a mark far out, and the centre too.", "The shares of the highest filled and the lowest empty state are means over any states that are degenerate with them. Those within 0.3 eV can differ, since a flatter band nearby can outweigh that state.", "The rest of the states lies in shells that aren't named, such as most elements' outer s, or in no orbital, as between the atoms.", "The remaining notes are on the crystal's structure and ground state.", "In a crystal of molecules, the gap in r²SCAN+rVV10 was typically 35 to 45% narrower than by G₀W₀ in our tests."], "values": {"filled_shells": {"C 2p": {"electrons_per_atom": 2.6, "centre_eV": -4.69, "lower_mark_eV": -8.7, "upper_mark_eV": -1.9}, "H 1s": {"electrons_per_atom": 0.5, "centre_eV": -5.88, "lower_mark_eV": -9.5, "upper_mark_eV": -2.2}, "P 3p": {"electrons_per_atom": 1.1, "centre_eV": -5.25, "lower_mark_eV": -8.2, "upper_mark_eV": -2.3}, "O 2p": {"electrons_per_atom": 4.9, "centre_eV": -2.85, "lower_mark_eV": -7.3, "upper_mark_eV": -0.5}, "N 2p": {"electrons_per_atom": 4.0, "centre_eV": -5.23, "lower_mark_eV": -9.3, "upper_mark_eV": -0.2}}, "shares_within_0.3_eV_of_the_valence_band_top_percent": {"N 2p": 46, "O 2p": 38, "C 2p": 10, "H 1s": 4, "the rest": 2}, "shares_within_0.3_eV_of_the_conduction_band_bottom_percent": {"C 2p": 50, "O 2p": 31, "H 1s": 7, "N 2p": 2, "the rest": 10}, "shares_of_the_highest_filled_state_percent": {"N 2p": 77, "C 2p": 12, "O 2p": 5, "H 1s": 4, "the rest": 2}, "shares_of_the_lowest_empty_state_percent": {"C 2p": 48, "O 2p": 30, "H 1s": 7, "N 2p": 3, "P 3p": 1, "the rest": 11}}, "structure": {"cell": {"a": 7.228, "b": 7.913, "c": 10.439, "beta": 97.53}, "sites": [["C", "2a", 0.0576, 0, 0.4598], ["C", "2a", 0.1175, 0.8129, 0.274], ["C", "2a", 0.1649, 0.6692, 0.6904], ["C", "2a", 0.1983, 0.8885, 0.4031], ["C", "2a", 0.2617, 0.714, 0.2099], ["C", "2a", 0.305, 0.5426, 0.2745], ["H", "2a", 0.0023, 0.2314, 0.7158], ["H", "2a", 0.0687, 0.6156, 0.058], ["H", "2a", 0.0656, 0.9145, 0.2077], ["H", "2a", 0.0655, 0.427, 0.5255], ["H", "2a", 0.0782, 0.8757, 0.7854], ["H", "2a", 0.1044, 0.2294, 0.3668], ["H", "2a", 0.1196, 0.0485, 0.5536], ["H", "2a", 0.1635, 0.8055, 0.0282], ["H", "2a", 0.2461, 0.7898, 0.4729], ["H", "2a", 0.2915, 0.2653, 0.1894], ["H", "2a", 0.2942, 0.6265, 0.0292], ["H", "2a", 0.3027, 0.4638, 0.6221], ["H", "2a", 0.3206, 0.9655, 0.3907], ["H", "2a", 0.3172, 0.8372, 0.8106], ["H", "2a", 0.3859, 0.3742, 0.959], ["H", "2a", 0.3916, 0.786, 0.2142], ["H", "2a", 0.4085, 0.3522, 0.46], ["H", "2a", 0.4313, 0.5951, 0.736], ["H", "2a", 0.4297, 0.2, 0.5611], ["P", "2a", 0.3184, 0.1162, 0.0101], ["O", "2a", 0.1381, 0.0195, 0.9882], ["O", "2a", 0.1931, 0.4233, 0.2377], ["O", "2a", 0.2904, 0.2847, 0.9301], ["O", "2a", 0.3434, 0.2848, 0.5189], ["O", "2a", 0.3676, 0.1706, 0.1578], ["O", "2a", 0.4427, 0.5308, 0.3599], ["O", "2a", 0.4867, 0.0183, 0.9788], ["N", "2a", -0.0028, 0.6432, 0.6238], ["N", "2a", 0.1912, 0.6877, 0.0713], ["N", "2a", 0.1883, 0.8023, 0.7702], ["N", "2a", 0.3095, 0.5696, 0.6788]], "relaxed_in": "r²SCAN+rVV10", "starting_structure": "a measured one from the Crystallography Open Database"}, "ground_state": {"method": "r²SCAN+rVV10", "program": "our DFT code", "energy_above_hull_meV_per_atom": 80, "magnetic_order": "none"}, "run_times": {"this_property": ["Our DFT code, r²SCAN+rVV10 single point with density of states (74 atoms, 48 k-points, 336-point k-mesh for the density of states): 2.5 min on 16 vCPUs (AMD EPYC)."]}}